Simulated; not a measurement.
{"formula": "NbSb3(PO4)6", "space_group": "R3", "property": "band gap under pressure", "method": {"name": "r²SCAN, from cells of slightly less and more volume with the shape and atoms relaxed, at 0 K", "program": "dft", "known_error": "In our tests of r²SCAN on nine mostly stiff crystals without moments, the gap's dE/d ln V was on average 1.0 eV from the measured one and its dE/dP 7 meV per GPa, though a soft crystal's error per GPa can be many times that."}, "notes": ["The slopes leave out spin–orbit coupling, which can change them.", "The remaining notes are on the crystal's structure and ground state.", "The gap in r²SCAN is typically 20 to 30% too narrow, by our tests."], "caution": "Some of these results are doubtful; see the notes after them.", "values": {"gap_slope_with_pressure_meV_per_GPa": null, "gap_slope_with_log_volume_eV": null, "least_direct_gap_slope_with_log_volume_eV": null, "hydrostatic_bulk_modulus_GPa": 62.6}, "structure": {"cell": {"a": 8.567, "c": 22.251}, "sites": [["Nb", "3a", 0, 0, -0.0034], ["Sb", "3a", 0, 0, 0.2117], ["Sb", "3a", 0, 0, 0.4958], ["Sb", "3a", 0, 0, 0.7151], ["P", "9b", -0.0296, 0.2532, 0.1082], ["P", "9b", 0.0528, 0.6769, 0.2747], ["O", "9b", -0.0568, 0.145, 0.0501], ["O", "9b", 0.0824, 0.8686, 0.2633], ["O", "9b", 0.0029, 0.1783, 0.7707], ["O", "9b", 0.0657, 0.8452, 0.5583], ["O", "9b", 0.2131, 0.4462, 0.8292], ["O", "9b", 0.1583, 0.7006, 0.3339], ["O", "9b", 0.1204, 0.6361, 0.6188], ["O", "9b", 0.1628, 0.3944, 0.1154]], "relaxed_in": "r²SCAN", "starting_structure": "a calculated one from the Materials Project"}, "ground_state": {"method": "r²SCAN", "program": "dft", "energy_above_hull_meV_per_atom": 2, "band_gap_eV": 1.8, "band_gap_with_spin_orbit_eV": 1.8, "magnetic_order": "none"}, "notes_on_the_results": {"notes": ["With 2% less and more volume (steps of 0.02 in ln V), and the shape and atoms relaxed, the pressure changes by +1.30 and −1.20 GPa, which is a bulk modulus of 62.6 GPa. Each 1% of volume changes a by 0.31% and c by 0.37%.", "The r²SCAN gap changes by +65 meV when squeezed and by −74 meV when stretched. Those make no single slope. The squeezed side alone gives a dE/d ln V of −3.23 eV and the stretched side −3.72, and neither counts as a result.", "The least direct gap changes by +82 meV when squeezed and by −93 meV when stretched. Those make no single slope. The squeezed side alone gives a dE/d ln V of −4.12 eV and the stretched side −4.66, and neither counts as a result.", "The remaining notes are on the crystal's structure and ground state.", "The crystal's relaxation moved far from the starting structure."]}, "run_times": {"this_property": ["r²SCAN relaxation in a fixed cell, 5 runs (34 atoms, 98 k-points): from 38 s (5 steps) to 3.7 min (11 steps) on 16 vCPUs, summing to 7.3 min.", "r²SCAN single point with band energies, 3 runs (34 atoms, 25 k-points): from 21 s (bands at 31 k-points) to 23 s (bands at 30 k-points) on 16 vCPUs (Intel Xeon), summing to 65 s.", "Together these used 2.2 vCPU-hours."]}}